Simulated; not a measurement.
{"material": "amorphous SiO₂/largely crystalline HfO₂ with an oxide layer of 75% Pb and 25% Ce", "family": "dipole layers between amorphous silica and largely crystalline hafnia", "design": {"dopant": "Pb", "codopant": "Ce", "share": 25}, "added_cations_1e14_per_cm2": {"Ce": 1.81, "Pb": 5.44}, "method": "Learned potentials made this structure. NEP89 quenched the two films, and PET-MAD relaxed them, and then, with every mass set to 25 u, melted the middle of the stack at 5000 K, held it at 3200 K for 4.5 ps, cooled it to 1400 K in 9 ps and then to 100 K, and relaxed it. r²SCAN at 500 eV (PAW, Γ point, dipole correction) then relaxed it for up to 12 steps, towards 0.12 eV/Å. Atoms tagged 0 stayed where the potentials put them, and those tagged 2 moved as one body. The undoped stacks' and crystalline oxides' values were calculated beforehand in the DFT code, with the same PAW files. A threshold shift is the vacuum step of a blank, which is the same stack with a layer of HfO₂, less this stack's.", "check_against_measurements": "This method missed its check: for six elements, differences between mean shifts were 0.32 V off, where 0.25 was allowed and predicting no change gives 0.44. That supports a large change's direction, and not its size. The other quantities are unchecked. No measured shift was compared for Ce. No measured shift was compared for Pb.", "limits": "There is no silicon channel, gate metal or fixed charge, and the layer was put at the interface by hand. The potentials have no explicit long-range electrostatics. PET-MAD's energies favour large dipoles more than r²SCAN's do, so it probably exaggerates differences between layers. The slab's free faces can set its gap. The melt's height is fixed by an assumed volume for each oxide, which the added thickness mostly repeats.", "note": "This is one small glass. Its step scatters from glass to glass by 0.6 to 1.2 V, depending on the layer, so only the mean of many is a prediction. A state's shares are as the DFT code divides it among the atoms, and another division would give other shares.", "zero_of_the_shifts": "The blank only adds HfO₂ to HfO₂, which should shift nothing, yet its vacuum step lies 0.26 ± 0.05 V from that of the stack with no layer, for an unknown cause. So the zero of these shifts is unsure by about that much, and those from the blank were mostly more negative than the measured ones.", "threshold_shift_of_all_cells_V": {"mean": -0.707, "standard_error": 0.065, "cells": 122, "mean_from_the_stack_with_no_layer": -0.448}, "r2SCAN": {"vacuum_step_hafnia_less_silica_eV": 0.168, "slab_gap_eV": 1.554, "highest_filled_state_shares": {"Si": 0.0, "O": 0.95, "Hf": 0.05, "Pb": 0.01, "Ce": 0.0}, "lowest_empty_state_shares": {"Si": 0.0, "O": 0.03, "Hf": 0.0, "Pb": 0.0, "Ce": 0.97}, "threshold_shift_V": -2.26, "largest_force_left_eV_per_angstrom": 0.058, "dopants": {"Ce": {"effective_coordination_number": 4.17, "oxygen_bond_angstrom": 2.152, "share_of_its_oxygens_on_Si": 0.0, "share_of_its_oxygens_on_Hf": 0.57}, "Pb": {"effective_coordination_number": 3.28, "oxygen_bond_angstrom": 2.327, "share_of_its_oxygens_on_Si": 0.25, "share_of_its_oxygens_on_Hf": 0.75}}, "Si_O_Si_bridges": 46, "oxygens_on_one_Si": 4, "O_O_bonds": 0}, "structure_from_the_learned_potentials": {"cell_angstrom": [10.5, 10.5, 30.0], "elements": "Si O Si Si Si O O O O Si O O Si O O O O O Si O O Si O O Si Si O Si O Si O O O O Si O O Si O Si O O O Si Si O Si Si Si O Si O O O Si O O O O O O O O Si O O O O O Si O O O Hf Hf Hf Hf Hf Hf O Hf O Hf O O O O O Hf Hf O O O O Hf O O O Hf O O O O O Hf O O O O Hf Hf Hf Hf O O O O O O O O Hf O Hf O O O Hf O O O O Hf O O O O Hf O Hf O O Hf O Pb O Pb O O Ce Ce O O O O Pb Pb O Pb Pb O O", "tags": "111101100011101111100011001001100010010001111001001111000110010000110111121221211111212122211222211112121211212212112211112112211122112222221222111111111111111111", "positions_angstrom": [[8.76, 8.675, 12.184], [9.006, 10.27, 12.37], [6.022, 7.642, 11.87], [2.329, 7.369, 9.722], [8.864, 7.868, 6.578], [10.272, 2.031, 12.044], [1.639, 6.194, 10.628], [5.533, 2.681, 6.916], [7.373, 4.471, 6.276], [2.384, 2.802, 9.131], [0.586, 7.891, 15.54], [9.275, 3.907, 10.558], [5.003, 4.923, 11.961], [10.433, 10.126, 8.806], [2.484, 8.598, 10.736], [8.754, 1.138, 10.049], [8.91, 8.248, 10.62], [3.298, 1.76, 9.949], [7.861, 7.472, 9.624], [9.747, 3.645, 5.627], [7.304, 3.575, 8.72], [9.928, 2.061, 6.007], [4.572, 8.184, 12.297], [9.745, 7.898, 13.165], [4.35, 5.27, 9.035], [6.373, 3.944, 7.426], [2.863, 10.168, 12.834], [0.784, 9.171, 7.794], [3.167, 4.187, 8.916], [1.895, 5.62, 12.125], [0.908, 4.335, 12.245], [6.188, 0.344, 5.897], [8.029, 0.079, 7.742], [1.421, 7.861, 8.48], [0.148, 3.368, 11.206], [2.064, 2.247, 7.668], [4.922, 0.519, 8.249], [6.073, 2.056, 12.14], [10.311, 8.581, 6.657], [8.949, 4.845, 6.408], [3.718, 6.763, 9.115], [1.505, 6.634, 13.322], [5.984, 6.116, 12.449], [8.528, 4.51, 9.268], [4.665, 0.91, 9.801], [1.906, 10.106, 7.111], [2.13, 1.106, 6.534], [8.933, 1.214, 11.646], [5.07, 1.144, 6.749], [5.334, 5.141, 7.767], [3.564, 9.339, 11.701], [7.227, 8.392, 12.669], [5.82, 1.771, 10.563], [7.964, 5.892, 9.84], [7.746, 10.481, 6.136], [3.649, 1.097, 5.951], [9.071, 6.394, 5.903], [5.166, 4.895, 10.363], [5.51, 3.522, 12.556], [9.815, 1.931, 7.636], [0.899, 1.515, 5.536], [5.569, 1.016, 13.254], [9.45, 4.824, 7.965], [9.256, 0.728, 8.575], [8.181, 7.773, 8.063], [7.981, 8.925, 5.697], [3.444, 5.191, 12.349], [7.711, 2.023, 12.366], [8.751, 1.072, 5.419], [0.174, 7.065, 14.21], [6.389, 7.799, 10.276], [1.045, 3.01, 9.945], [1.956, 6.272, 20.973], [7.112, 9.159, 24.152], [3.197, 4.565, 17.252], [8.862, 6.574, 23.053], [5.36, 1.323, 23.05], [3.59, 4.939, 20.474], [5.36, 6.572, 23.054], [7.055, 9.628, 15.787], [5.512, 2.349, 19.392], [3.799, 3.452, 18.941], [8.746, 7.763, 19.294], [9.082, 3.942, 20.052], [1.859, 10.454, 24.521], [10.443, 1.719, 18.844], [0.115, 5.166, 22.573], [3.822, 5.96, 18.712], [0.112, 9.161, 24.152], [1.86, 6.573, 23.057], [0.108, 10.415, 22.568], [5.598, 1.06, 20.927], [1.725, 1.127, 20.882], [3.609, 10.41, 22.566], [0.111, 3.909, 24.154], [7.112, 2.436, 22.762], [1.859, 2.759, 24.578], [4.09, 1.136, 18.508], [8.732, 2.694, 18.327], [7.169, 6.295, 19.012], [8.732, 7.421, 17.168], [8.862, 8.01, 24.58], [5.753, 1.489, 16.084], [5.36, 10.451, 24.523], [7.271, 10.396, 20.453], [0.112, 7.692, 22.762], [1.744, 10.433, 18.666], [3.689, 9.951, 15.86], [8.859, 10.452, 24.527], [7.266, 4.89, 20.409], [8.862, 1.324, 23.052], [3.611, 9.159, 24.151], [0.215, 5.189, 20.451], [1.861, 8.013, 24.581], [4.363, 8.981, 19.294], [9.698, 4.276, 17.263], [7.113, 10.409, 22.567], [3.61, 7.685, 22.765], [5.441, 3.872, 20.781], [7.15, 1.111, 18.758], [5.207, 6.438, 20.902], [5.38, 7.293, 19.02], [0.11, 2.443, 22.759], [10.426, 0.129, 20.25], [6.947, 3.646, 18.717], [7.112, 7.686, 22.763], [8.858, 5.201, 24.524], [10.31, 6.195, 16.905], [8.85, 6.362, 20.952], [8.818, 1.2, 20.885], [5.361, 2.759, 24.576], [3.607, 5.158, 22.571], [2.142, 1.966, 18.959], [9.904, 9.388, 18.623], [7.108, 5.16, 22.568], [3.61, 2.436, 22.763], [5.359, 5.2, 24.526], [3.61, 3.908, 24.154], [8.862, 2.76, 24.58], [1.858, 1.325, 23.049], [1.675, 3.865, 20.016], [5.361, 8.01, 24.577], [7.111, 3.907, 24.152], [1.861, 5.202, 24.533], [0.464, 10.082, 16.867], [1.969, 2.872, 17.069], [7.115, 7.34, 15.671], [1.8, 5.841, 16.724], [4.316, 5.071, 15.807], [7.324, 0.985, 15.019], [5.118, 10.115, 17.319], [8.842, 1.905, 16.367], [10.464, 6.501, 18.932], [4.55, 10.076, 10.649], [5.289, 7.736, 16.999], [2.684, 9.184, 20.549], [3.47, 7.169, 15.401], [8.937, 9.16, 20.797], [3.49, 1.115, 14.366], [0.179, 3.186, 15.56], [9.935, 5.764, 14.842], [6.912, 8.831, 19.188]]}, "structure_after_r2SCAN": {"cell_angstrom": [10.5, 10.5, 30.0], "elements": "Si O Si Si Si O O O O Si O O Si O O O O O Si O O Si O O Si Si O Si O Si O O O O Si O O Si O Si O O O Si Si O Si Si Si O Si O O O Si O O O O O O O O Si O O O O O Si O O O Hf Hf Hf Hf Hf Hf O Hf O Hf O O O O O Hf Hf O O O O Hf O O O Hf O O O O O Hf O O O O Hf Hf Hf Hf O O O O O O O O Hf O Hf O O O Hf O O O O Hf O O O O Hf O Hf O O Hf O Pb O Pb O O Ce Ce O O O O Pb Pb O Pb Pb O O", "tags": "111101100011101111100011001001100010010001111001001111000110010000110111121221211111212122211222211112121211212212112211112112211122112222221222111111111111111111", "positions_angstrom": [[8.764, 8.68, 12.153], [9.015, 10.271, 12.34], [6.014, 7.657, 11.856], [2.322, 7.35, 9.716], [8.864, 7.868, 6.578], [10.27, 2.024, 12.032], [1.627, 6.145, 10.57], [5.533, 2.681, 6.916], [7.373, 4.471, 6.276], [2.384, 2.802, 9.131], [0.636, 7.848, 15.458], [9.284, 3.918, 10.552], [5.024, 4.922, 11.942], [10.433, 10.126, 8.806], [2.469, 8.554, 10.753], [8.748, 1.149, 10.036], [8.904, 8.26, 10.588], [3.294, 1.76, 9.946], [7.846, 7.474, 9.619], [9.747, 3.645, 5.627], [7.304, 3.575, 8.72], [9.928, 2.061, 6.007], [4.574, 8.206, 12.302], [9.754, 7.898, 13.112], [4.35, 5.27, 9.035], [6.373, 3.944, 7.426], [2.821, 10.195, 12.788], [0.784, 9.171, 7.794], [3.167, 4.187, 8.916], [1.908, 5.599, 12.073], [0.938, 4.306, 12.223], [6.188, 0.344, 5.897], [8.029, 0.079, 7.742], [1.421, 7.861, 8.48], [0.152, 3.357, 11.195], [2.064, 2.247, 7.668], [4.922, 0.519, 8.249], [6.069, 2.046, 12.12], [10.311, 8.581, 6.657], [8.949, 4.845, 6.408], [3.718, 6.763, 9.115], [1.524, 6.648, 13.229], [5.987, 6.129, 12.428], [8.524, 4.515, 9.27], [4.654, 0.899, 9.802], [1.906, 10.106, 7.111], [2.13, 1.106, 6.534], [8.931, 1.215, 11.634], [5.07, 1.144, 6.749], [5.334, 5.141, 7.767], [3.538, 9.335, 11.698], [7.23, 8.41, 12.631], [5.816, 1.755, 10.544], [7.958, 5.896, 9.836], [7.746, 10.481, 6.136], [3.649, 1.097, 5.951], [9.071, 6.394, 5.903], [5.19, 4.891, 10.343], [5.539, 3.524, 12.529], [9.815, 1.931, 7.636], [0.899, 1.515, 5.536], [5.551, 0.996, 13.202], [9.45, 4.824, 7.965], [9.256, 0.728, 8.575], [8.181, 7.773, 8.063], [7.981, 8.925, 5.697], [3.458, 5.181, 12.295], [7.708, 2.021, 12.334], [8.751, 1.072, 5.419], [0.199, 7.048, 14.129], [6.372, 7.804, 10.256], [1.031, 2.988, 9.925], [2.042, 6.241, 20.793], [7.198, 9.122, 23.985], [3.275, 4.51, 17.084], [8.948, 6.538, 22.886], [5.446, 1.287, 22.884], [3.651, 4.884, 20.315], [5.446, 6.536, 22.888], [7.052, 9.633, 15.687], [5.575, 2.315, 19.237], [3.851, 3.391, 18.781], [8.797, 7.744, 19.139], [9.156, 3.923, 19.902], [1.945, 10.417, 24.355], [10.527, 1.684, 18.667], [0.201, 5.13, 22.407], [3.908, 5.89, 18.546], [0.197, 9.125, 23.986], [1.946, 6.537, 22.891], [0.194, 10.379, 22.402], [5.682, 1.02, 20.758], [1.796, 1.098, 20.714], [3.695, 10.374, 22.4], [0.197, 3.873, 23.988], [7.198, 2.4, 22.596], [1.944, 2.723, 24.412], [4.127, 1.058, 18.423], [8.795, 2.653, 18.237], [7.24, 6.256, 18.842], [8.783, 7.384, 17.017], [8.948, 7.974, 24.413], [5.681, 1.48, 16.02], [5.446, 10.415, 24.357], [7.35, 10.372, 20.298], [0.198, 7.655, 22.596], [1.781, 10.371, 18.519], [3.656, 9.87, 15.773], [8.945, 10.416, 24.361], [7.328, 4.864, 20.256], [8.948, 1.287, 22.886], [3.697, 9.123, 23.984], [0.288, 5.173, 20.302], [1.947, 7.977, 24.415], [4.397, 8.899, 19.174], [9.777, 4.235, 17.144], [7.199, 10.373, 22.4], [3.696, 7.649, 22.599], [5.502, 3.823, 20.621], [7.216, 1.075, 18.593], [5.298, 6.379, 20.739], [5.448, 7.227, 18.882], [0.196, 2.407, 22.593], [10.504, 0.085, 20.085], [7.014, 3.618, 18.574], [7.198, 7.65, 22.597], [8.944, 5.165, 24.358], [10.369, 6.154, 16.792], [8.92, 6.332, 20.785], [8.9, 1.18, 20.696], [5.447, 2.723, 24.41], [3.693, 5.122, 22.404], [2.197, 1.927, 18.81], [9.915, 9.388, 18.442], [7.194, 5.124, 22.402], [3.696, 2.4, 22.597], [5.445, 5.164, 24.36], [3.696, 3.872, 23.988], [8.948, 2.724, 24.414], [1.944, 1.289, 22.882], [1.736, 3.836, 19.86], [5.447, 7.974, 24.411], [7.197, 3.871, 23.986], [1.947, 5.166, 24.367], [0.503, 10.087, 16.712], [2.041, 2.819, 16.896], [7.159, 7.336, 15.539], [1.862, 5.776, 16.586], [4.381, 5.015, 15.637], [7.296, 1.019, 14.995], [5.109, 10.036, 17.237], [8.859, 1.911, 16.242], [10.534, 6.506, 18.784], [4.512, 10.05, 10.615], [5.319, 7.688, 16.86], [2.722, 9.126, 20.428], [3.509, 7.144, 15.292], [9.014, 9.127, 20.642], [3.48, 1.095, 14.383], [0.23, 3.152, 15.434], [9.96, 5.732, 14.713], [6.944, 8.793, 19.059]]}, "run_times": ["melt and quench of 2 cells with the learned potential PET-MAD, 64 runs (162 atoms): 2,190 to 7,304 s each on 4 vCPUs (AMD EPYC, Intel Xeon).", "r²SCAN relaxation, 128 runs (162 atoms): 320 to 14,587 s each on 16 vCPUs (AMD EPYC, Intel Xeon).", "HSE06 single point, 3 runs (162 atoms): 591 to 923 s each on 16 vCPUs (AMD EPYC)."]}